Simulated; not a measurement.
{"formula": "Gd2Zr2O7", "space_group": "Fd-3m", "property": "surface energy and band edges", "of": {"face": "(1 1 0)", "termination": "half a plane of GdZr, with 2 O at 0.28 Å beneath it as cut"}, "method": {"name": "r²SCAN on a slab", "program": "dft"}, "notes": ["The cut leaves half of one plane on each side, and a face that ends in a whole plane can have very different values.", "The cut breaks 20.2 Gd–O (2.29 to 2.54 Å) and 7.6 Zr–O (2.09 Å) bonds per nm², for the two new faces together.", "The slab is bare and stoichiometric. A learned potential (PET-OMat, with Tb for Gd) chose its cut and starting positions, from which r²SCAN relaxed it, with its middle held.", "The remaining notes are on the crystal's structure and ground state.", "The gap in r²SCAN is typically 20 to 30% too narrow, by our tests.", "r²SCAN can choose the wrong magnetic order, or give one to a crystal that really has none."], "caution": "Some of these results are doubtful; see the notes after them.", "structure": {"origin_choice": 2, "cell": {"a": 10.572}, "sites": [["Gd", "16c", 0, 0, 0], ["Zr", "16d", 0.5, 0.5, 0.5], ["O", "8a", 0.125, 0.125, 0.125], ["O", "48f", 0.4122, 0.125, 0.125]], "relaxed_in": "r²SCAN", "starting_structure": "a calculated one from the Materials Project", "slab": {"atoms": 110, "thickness_A": 18.7, "surface_cell": {"a": 7.48, "b": 10.57, "gamma": 90.0}}}, "values": {"surface_energy_J_per_m2": null, "ionisation_energy_eV": null, "electron_affinity_eV": null}, "ground_state": {"method": "r²SCAN", "program": "dft", "energy_above_hull_meV_per_atom": 19, "magnetic_order": "antiferromagnetic"}, "notes_on_the_results": {"notes": ["More than 3.5 Å below the face, neighbouring atoms move 0.5 Å against each other as the slab relaxes, so it may no longer be a piece of this crystal. So its figures are unreliable, and none is given as a value.", "The remaining notes are on the crystal's structure and ground state.", "Learned potentials relaxed some other structures of this formula and put them higher, and DFT didn't calculate them, so one may still be lower."], "on_the_method": {"known_error": "None applies, since it gives no value."}}, "run_times": {"this_property": ["The learned potential PET-OMat, first guess at the structure, which DFT may not use (22 atoms): 6 s on 4 vCPUs (Intel Xeon).", "The learned potential PET-OMat, screening and relaxations of candidate slabs, 6 runs: from 16 s (at most 96 atoms) to 4.7 min (at most 200 atoms, 4 faces) on 16 vCPUs, summing to 16 min.", "r²SCAN single point, 16 runs (spin-polarised): from 23 s (22 atoms, 90 k-points) to 29 min (176 atoms, 9 k-points, cell with vacuum) on 16 vCPUs (AMD EPYC), summing to 1.9 h.", "r²SCAN single point, 6 runs (spin-polarised, cell with vacuum): from 15 min (110 atoms, 48 k-points) to 1.7 h (176 atoms, 32 k-points) on 32 vCPUs, summing to 4.7 h.", "r²SCAN single point (22 atoms, 36 k-points, spin-polarised): 27 s on 4 vCPUs (AMD EPYC).", "r²SCAN single point, 2 runs (spin-polarised): 48 s (44 atoms, 24 k-points) and 56 s (22 atoms, 704 k-points) on 16 vCPUs.", "r²SCAN single point, 2 runs (spin-polarised): 5 s (44 atoms, 72 k-points) and 5 s (66 atoms, 6 k-points, cell with vacuum) on one H100 GPU.", "r²SCAN single point, 2 runs (22 atoms, spin-polarised): 26 s (42 k-points) and 88 s (72 k-points) on 4 vCPUs.", "r²SCAN relaxation in a fixed cell, 5 runs (spin-polarised, cell with vacuum): from 3.1 min (110 atoms, 3 k-points, 8 steps) to 12 min (176 atoms, 3 k-points, 15 steps) on 16 vCPUs (AMD EPYC), summing to 39 min.", "r²SCAN relaxation in a fixed cell (132 atoms, 15 k-points, spin-polarised, cell with vacuum, 6 steps): 12 min on 32 vCPUs (AMD EPYC).", "r²SCAN single point with band energies (132 atoms, 40 k-points, bands at 17 k-points, spin-polarised, cell with vacuum): 32 min on 32 vCPUs (Intel Xeon).", "r²SCAN single point with band energies, 2 runs (22 atoms, bands at 1 k-point, spin-polarised): 14 s (16 k-points) and 17 s (3×3×3 k-mesh) on 4 vCPUs (AMD EPYC).", "r²SCAN single point with band energies, 2 runs (6 k-points, spin-polarised, cell with vacuum): 5.7 min (110 atoms, bands at 17 k-points) and 25 min (176 atoms, bands at 11 k-points) on 16 vCPUs.", "HSE06 single point (22 atoms, 16 k-points, spin-polarised): 21 s on 16 vCPUs (AMD EPYC).", "HSE06 single point (88 atoms, 6 k-points, spin-polarised, cell with vacuum): 9.4 min on 32 vCPUs (AMD EPYC).", "r²SCAN relaxation in a fixed cell (66 atoms, 6 k-points, spin-polarised, cell with vacuum, 7 steps): 8 s on one H100 GPU.", "Together these used 233 vCPU-hours and 17 s of an H100.", "These runs were for 8 cuts of its faces together."]}}